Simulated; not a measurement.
{"formula": "Ba3Nb6Si4O26", "space_group": "P-62m", "property": "large polarons", "method": {"name": "r²SCAN, by Fröhlich's model and Feynman's solution of it, from the band masses, the Born charges and the vibrations at Γ", "program": "dft", "known_error": "In our tests on six simple semiconductors and halides, the electrons' coupling lay within 20% of the value that follows from measurements in five (listed by Devreese, arXiv:cond-mat/0004497) and was half of it in CuCl (whose measured phonon we took from memory), and holes, edges of d or f bands and compounds of Pb, Bi or Po weren't tested."}, "notes": ["Masses are in electron masses, at the polar phonons' energy from each band edge, and α is the Fröhlich coupling. The model leaves out short-range forces, which can trap a carrier whatever its α.", "The remaining notes are on the crystal's structure and ground state.", "The gap in r²SCAN is typically 20 to 30% too narrow, by our tests."], "caution": "Some of these results are doubtful; see the notes after them.", "structure": {"cell": {"a": 9.05, "c": 7.713}, "sites": [["Ba", "3f", 0.3978, 0, 0], ["Nb", "6i", 0.7619, 0, 0.2565], ["Si", "4h", "1/3", "2/3", 0.2924], ["O", "2d", "1/3", "2/3", 0.5], ["O", "3f", 0.7746, 0, 0], ["O", "3g", 0.7156, 0, 0.5], ["O", "6i", 0.1772, 0, 0.2703], ["O", "12l", 0.1837, 0.696, 0.2138]], "relaxed_in": "r²SCAN", "starting_structure": "a measured one from the Crystallography Open Database"}, "values": {"electron_frohlich_coupling": null, "electron_polaron_binding_meV": null, "electron_polaron_mass_m_e": null, "hole_frohlich_coupling": null, "hole_polaron_binding_meV": null, "hole_polaron_mass_m_e": null, "mean_longitudinal_polar_phonon_meV": null}, "ground_state": {"method": "r²SCAN", "program": "dft", "energy_above_hull_meV_per_atom": 0, "magnetic_order": "none"}, "notes_on_the_results": {"notes": ["A vibration at Γ is imaginary, at 160i cm⁻¹, so the crystal would distort. That vibration's kinetic energy is 54% Nb and 40% O.", "ε∞ is 4.23. What follows is for the undistorted crystal, and leaves out any vibration that stays imaginary with the long wave's own field. By the others, 1/ε∞ − 1/ε₀, as a mean over directions, is 0.294, which is over 1/ε∞, as it can be only in an unstable crystal. The longitudinal polar modes that screen most lie between 3 and 128 meV. One mean stands for them only roughly. Of all this, only ε∞ counts as a value.", "Electrons, at Γ: the conductivity mass is 1.1, and α uses ⟨√m⟩² = 2.1. Summed over the polar modes, α is 9.23, and with a mean phonon of 38 meV the length √(ħ/2mω) is 6.8 Å. The polaron is bound by 456 meV, and its mass is 2200. With the band's anisotropy, the coupling is taken to add to the polaron's mass as α = 18.41 would in a round band. By direction and band, the masses run from about 0.43 to 9.1 or more, so one mass stands for them only roughly. The polaron's binding and mass are unsure, since so strongly coupled a carrier may well trap itself and hop, which a large polaron's model doesn't describe. None of these numbers for the electrons counts as a value, since the crystal would distort.", "Holes, at M: their bands are flat in some direction, so they have no mass, and the model doesn't apply."]}, "run_times": {"this_property": ["r²SCAN DFPT Γ-point phonons, permittivity and Born charges with their ground state (39 atoms, 36 k-points, further k-points of its own for the field's response): 2.6 min on 16 vCPUs (AMD EPYC).", "r²SCAN single point with band energies, 2 runs (39 atoms, 3×3×3 k-mesh): 32 s (bands at 42 k-points) and 37 s (bands at 49 k-points) on 16 vCPUs (AMD EPYC).", "Together these used 59 vCPU-minutes."]}}